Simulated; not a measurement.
{"formula": "TlSb3S5", "space_group": "P2_1/c", "property": "effective masses", "method": {"name": "r²SCAN+rVV10 without spin–orbit coupling or phonons, as the bare bands' conductivity masses, averaged over each edge's carriers at 300 K", "program": "The DFT code and BoltzTraP2 26.3.1", "known_error": "In our tests against HSE06 with spin–orbit coupling, r²SCAN's mean masses were 8% off for the electrons of 12 semiconductors and 13% off for the holes of nine, which were mostly too light."}, "notes": ["A carrier's mass is the harmonic mean over directions.", "The distance to the next band is the least at one k-point, among the states within 0.1 eV of the edge.", "Spin–orbit coupling on its heavy atoms can change the masses markedly.", "Coordinates of k are in the reciprocal axes of the conventional cell.", "The remaining notes are on the crystal's structure and ground state.", "The gap in r²SCAN+rVV10 is typically 20 to 30% too narrow, by our tests."], "structure": {"cell": {"a": 7.247, "b": 15.568, "c": 8.985, "beta": 113.73}, "sites": [["Tl", "4e", 0.0096, 0.231, 0.0373], ["Sb", "4e", -0.0018, 0.0062, 0.2817], ["Sb", "4e", 0.4742, 0.5957, 0.1098], ["Sb", "4e", 0.4962, 0.1311, 0.9321], ["S", "4e", 0.2221, 0.0615, 0.6071], ["S", "4e", 0.2181, 0.6264, 0.8348], ["S", "4e", 0.2496, 0.053, 0.0041], ["S", "4e", 0.2943, 0.661, 0.2609], ["S", "4e", 0.3149, 0.2288, 0.3891]], "relaxed_in": "r²SCAN+rVV10", "starting_structure": "a measured one from the Crystallography Open Database"}, "values": {"electron_mass_mₑ": 0.99, "electron_masses_by_direction_mₑ": {"at 16° from [10−1]": 0.62, "along b": 1.3, "at 3° from [101]": 1.5}, "electron_density_of_states_mass_mₑ": 3.2, "effective_density_of_conduction_states_at_300_K_per_cm3": 1.4e+20, "conduction_bottom_at": "near k = (0.36, 0, −0.36)", "distance_to_the_next_conduction_band_eV": 0.0, "hole_mass_mₑ": 1.6, "hole_masses_by_direction_mₑ": {"at 15° from [101]": 1.2, "along b": 1.8, "at 2° from [10−1]": 2.3}, "hole_density_of_states_mass_mₑ": 3.2, "effective_density_of_valence_states_at_300_K_per_cm3": 1.4e+20, "valence_top_at": "near k = (0.22, 0, 0.02)", "distance_to_the_next_valence_band_eV": 0.0}, "ground_state": {"method": "r²SCAN+rVV10", "program": "dft", "energy_above_hull_meV_per_atom": 0, "magnetic_order": "none"}, "run_times": {"this_property": ["r²SCAN+rVV10 single point with band energies, 7 runs (36 atoms, 12 k-points): from 9 s (bands at 1 k-point) to 2.2 min (bands at 320 k-points) on 16 vCPUs (AMD EPYC), summing to 9.8 min.", "BoltzTraP2, band interpolation and Boltzmann transport (36 atoms, 13 bands, 674 irreducible k-points): 11 s on 4 vCPUs (AMD EPYC).", "Together these used 2.6 vCPU-hours."]}}